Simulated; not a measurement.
{"formula": "La6InTe5", "space_group": "C2/m", "property": "plasma frequency and Fermi velocity", "method": {"name": "r²SCAN+rVV10", "program": "The DFT code and BoltzTraP2 26.3.1", "known_error": "In our tests on 28 metals, its plasma frequencies missed the measured ones by 13% in the median and were mostly too high, most of all in the magnets Fe and FeSn, at 1.7 and 2.6 times the measured."}, "notes": ["BoltzTraP2 interpolated the bands from 1233 irreducible k-points. The sums over the Fermi surface are at 300 K, without spin–orbit coupling. The plasma frequency is Drude's, unscreened. All electrons are taken to have one mean free path λ, which isn't calculated. Correlations that make electrons heavier are left out."], "structure": {"cell": {"a": 7.946, "b": 13.777, "c": 7.945, "beta": 109.47}, "sites": [["La", "4i", 0.2449, 0, 0.7528], ["La", "8j", 0.2455, 0.1635, 0.246], ["In", "2a", 0, 0, 0], ["Te", "2d", 0, 0.5, 0.5], ["Te", "4g", 0, 0.3336, 0], ["Te", "4h", 0, 0.1693, 0.5]], "relaxed_in": "r²SCAN+rVV10", "starting_structure": "a calculated one from the Alexandria database"}, "values": {"plasma_frequency_eV": 3.25, "rms_fermi_velocity_1e5_m_per_s": 5.32, "resistivity_times_mean_free_path_1e-16_ohm_m2": 25.5, "lowest_plasma_frequency_eV": 3.14, "highest_plasma_frequency_eV": 3.35, "resistivity_times_mean_free_path_along_best_axis_1e-16_ohm_m2": 24.6, "resistivity_times_mean_free_path_along_worst_axis_1e-16_ohm_m2": 26.1}, "ground_state": {"method": "r²SCAN+rVV10", "program": "dft", "energy_above_hull_meV_per_atom": 0, "magnetic_order": "none"}, "notes_on_the_results": {"notes": ["The plasma frequency is 3.35 eV at 6° from the normal to the ab plane, 3.24 at 6° from a and 3.14 along b, with a root mean square of 3.25. On their own k-mesh, these sums have 0.49 states per eV and atom at the Fermi level.", "The resistivity times λ is 24.6 × 10⁻¹⁶ Ω m² at 4° from the normal to the ab plane, 25.9 at 4° from a and 26.1 along b, with a harmonic mean of 25.5."]}, "run_times": {"this_property": ["r²SCAN+rVV10 single point with band energies, 7 runs (12 atoms, 5×5×5 k-mesh): from 16 s (bands at 64 k-points) to 95 s (bands at 1,233 k-points) on 16 vCPUs (AMD EPYC), summing to 5.1 min.", "BoltzTraP2, band interpolation and Boltzmann transport, 4 runs (12 atoms, 6 bands): from 4 s (64 irreducible k-points) to 10 s (1,233 irreducible k-points) on 4 vCPUs (AMD EPYC), summing to 22 s.", "Together these used 83 vCPU-minutes."]}}